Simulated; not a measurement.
{"series": "H₂ molecules in amorphous In–Zn oxide (In:Zn = 5:1)", "what_changes": "the site", "about": "These values are gathered from the members' own records, and the series may have further members that aren't given here. A pair of members is compared in the methods that have both. The methods disagree on it if two put it in opposite orders, each by more than any stated margin, and it's otherwise too close to tell if one is within that margin. Signs are counted likewise. A percentage is null where the mean size is within the margin. Agreement between methods doesn't show that they're right.", "quantities": [{"quantity": "the formation energy at charge 0, where H₂ splits as it settles, in eV", "methods_and_checks": ["Plane-wave PAW DFT, in periodic amorphous cells of about 72 metal atoms that a learned potential quenched and r²SCAN relaxed. r²SCAN found the structures, and the hybrids are single points there. DD-PBE0 has 1/ε∞ of exact exchange, and HISS is a double range-separated hybrid. \"HSE06, relaxed\" is no single point, but has each structure converged again in HSE06. At each charge DFT relaxed starting structures about the site, and for a full shell that stayed there a learned potential proposed more. The lowest form at the site was taken, which needn't be the lowest in the cell. Where hops were searched, it then settled, step by step, into any lower minimum that it reaches with its electrons kept, either over less than 0.2 eV or, if that minimum is no hop away, by a way no higher than its lowest hop. Values are for the settled form unless they say otherwise. Only intact H₂ was searched, and a split pair may lie lower. Its turning is treated as a harmonic vibration, which is crude in a wide void. A formation energy has the Fermi level at the conduction edge, counts O from ½O₂ and H from ½H₂ at rest, and has Kumagai and Oba's correction for a charge's images. A level (q/q′) is the Fermi level at which those charges tie. Levels are counted from the same method's conduction edge in the perfect cell, with its atoms at rest, so a negative one is in the gap and a positive one in the band. A site that has no such form, as one that traps nothing, has no value. From each method's conduction edge, 29 levels lay on average 0.57 eV higher in r²SCAN than in the RPA with G₀W₀'s edge, and 0.40 higher in HSE06 (19 and 14% of G₀W₀'s gap). DD-PBE0's and HISS's differed from the RPA's by 2 and 5% of it (root mean squares), though their gaps are 17% wider. In a larger sample r²SCAN's offset from the RPA was about 60% greater in Ga₂O₃ than in In-rich films, and HSE06's 35% (from seven and eight levels), so both probably understate a fall in levels with Ga. Shallow forms may ionise in a larger cell, and are commonest in films with little Ga. We found no measured energy of H₂ in such a film, so that is unchecked. In crystalline ZnO, r²SCAN's harmonic H–H stretch was 1.4% under the one that measured lines imply."], "members": [{"member": "cell 1, site 146", "r²SCAN": -0.47, "HSE06": -0.46, "DD-PBE0": -0.46, "HISS": -0.55, "HSE06, relaxed": -0.44}, {"member": "cell 3, site 105", "r²SCAN": -0.31, "HSE06": -0.34, "DD-PBE0": -0.35, "HISS": -0.46, "HSE06, relaxed": -0.32}], "agreement": {"margin": 0.05, "all methods": {"on_each_member's_sign": {"agree": 2, "disagree": 0}, "on_each_pair's_order": {"agree": 1, "disagree": 0}}, "HSE06 against r²SCAN": {"on_each_member's_sign": {"agree": 2, "disagree": 0}, "on_each_pair's_order": {"agree": 1, "disagree": 0}, "mean_difference": -0.01, "mean_absolute_difference_as_percent_of_the_mean_size": 5.1, "mean_absolute_difference_in_changes_between_members_as_percent_of_their_mean_size": 25.0}, "DD-PBE0 against r²SCAN": {"on_each_member's_sign": {"agree": 2, "disagree": 0}, "on_each_pair's_order": {"agree": 1, "disagree": 0}, "mean_difference": -0.015, "mean_absolute_difference_as_percent_of_the_mean_size": 6.4, "mean_absolute_difference_in_changes_between_members_as_percent_of_their_mean_size": 31.2}, "HISS against r²SCAN": {"on_each_member's_sign": {"agree": 2, "disagree": 0}, "on_each_pair's_order": {"agree": 1, "disagree": 0}, "mean_difference": -0.115, "mean_absolute_difference_as_percent_of_the_mean_size": 29.5, "mean_absolute_difference_in_changes_between_members_as_percent_of_their_mean_size": 43.7}, "HSE06, relaxed against r²SCAN": {"on_each_member's_sign": {"agree": 2, "disagree": 0}, "on_each_pair's_order": {"agree": 1, "disagree": 0}, "mean_difference": 0.01, "mean_absolute_difference_as_percent_of_the_mean_size": 5.1, "mean_absolute_difference_in_changes_between_members_as_percent_of_their_mean_size": 25.0}}}, {"quantity": "the barrier of the lowest hop found at charge 0 (the proton moves to another O), in eV", "methods_and_checks": ["Plane-wave PAW DFT, in periodic amorphous cells of about 72 metal atoms that a learned potential quenched and r²SCAN relaxed. r²SCAN found the structures, and the hybrids are single points there. DD-PBE0 has 1/ε∞ of exact exchange, and HISS is a double range-separated hybrid. \"HSE06, relaxed\" is no single point, but has each structure converged again in HSE06. At each charge DFT relaxed starting structures about the site, and for a full shell that stayed there a learned potential proposed more. The lowest form at the site was taken, which needn't be the lowest in the cell. Where hops were searched, it then settled, step by step, into any lower minimum that it reaches with its electrons kept, either over less than 0.2 eV or, if that minimum is no hop away, by a way no higher than its lowest hop. Values are for the settled form unless they say otherwise. Only intact H₂ was searched, and a split pair may lie lower. Its turning is treated as a harmonic vibration, which is crude in a wide void. A hop moves an O or H by over 1.5 Å to another site, or changes what an H is bonded to. It keeps any trapped electrons at every minimum and saddle on its way, and in r²SCAN has a barrier back of at least 0.15 eV. Its barrier is r²SCAN's highest saddle over the start, with no zero-point energy or correction for images. Where it has several, those within 0.1 eV of that one were tested too, and some lower ones, as where its prefactor is large. Its rate adds the waiting time over any of them that lengthens the wait by a quarter or more in some method. An untested one may still be the slowest. A rate is along that one way, and counts no time in any minimum but the start. A hop's end may fall further. A single hop may be undone, so these aren't the activation energies of diffusion. A hop is a site's lowest of its sort in r²SCAN, even where the defect would sooner ionise. A site has no value where none of that sort was converged, and may have none where its search suggests a lower one, so those that have one needn't be typical. Nor has it one in a method in which the hop is shallow, with a filled level at its start or a counted saddle over the conduction edge or within 0.3 eV of it. Against the RPA at the same structures, 36 barriers of defects with H were on average 12% lower in r²SCAN, and 7 to 8% in HSE06 and DD-PBE0, while HISS's scattered by 12%. For 24 of bare vacancies, the root mean square difference was 5% in HSE06 and DD-PBE0, 10% in r²SCAN and 14% in HISS. Converged again in cells eight times as large, in r²SCAN at the lower cutoff, 61 barriers moved by 0.10 eV (root mean square; 12% of their mean), and most where the defect rearranges the film widely. Nine more had saddles whose filled level lay over r²SCAN's conduction edge or within 0.3 eV of it, and at least four of those ionised. Even with their electrons kept at the defect, the nine fell by 25% on average (17% in HSE06 at those structures), and two by over 75%. We found no measured barrier or rate that is known to be this defect's, so these values are unchecked. Models of films' anneals and transistors' drift that were built on like calculations have missed their tests against measurements."], "members": [{"member": "cell 1, site 146", "r²SCAN": 0.6, "HSE06": 0.65, "DD-PBE0": 0.65, "HISS": 0.84, "HSE06, relaxed": 0.64}, {"member": "cell 3, site 105", "r²SCAN": 0.62, "HSE06": 0.75, "DD-PBE0": 0.75, "HISS": 0.85, "HSE06, relaxed": 0.74}], "agreement": {"margin": 0.05, "all methods": {"on_each_member's_sign": {"agree": 2, "disagree": 0}, "on_each_pair's_order": {"agree": 0, "disagree": 0, "too_close_to_tell": 1}}, "HSE06 against r²SCAN": {"on_each_member's_sign": {"agree": 2, "disagree": 0}, "on_each_pair's_order": {"agree": 0, "disagree": 0, "too_close_to_tell": 1}, "mean_difference": 0.09, "mean_absolute_difference_as_percent_of_the_mean_size": 14.8, "mean_absolute_difference_in_changes_between_members_as_percent_of_their_mean_size": null}, "DD-PBE0 against r²SCAN": {"on_each_member's_sign": {"agree": 2, "disagree": 0}, "on_each_pair's_order": {"agree": 0, "disagree": 0, "too_close_to_tell": 1}, "mean_difference": 0.09, "mean_absolute_difference_as_percent_of_the_mean_size": 14.8, "mean_absolute_difference_in_changes_between_members_as_percent_of_their_mean_size": null}, "HISS against r²SCAN": {"on_each_member's_sign": {"agree": 2, "disagree": 0}, "on_each_pair's_order": {"agree": 0, "disagree": 0, "too_close_to_tell": 1}, "mean_difference": 0.235, "mean_absolute_difference_as_percent_of_the_mean_size": 38.5, "mean_absolute_difference_in_changes_between_members_as_percent_of_their_mean_size": null}, "HSE06, relaxed against r²SCAN": {"on_each_member's_sign": {"agree": 2, "disagree": 0}, "on_each_pair's_order": {"agree": 0, "disagree": 0, "too_close_to_tell": 1}, "mean_difference": 0.08, "mean_absolute_difference_as_percent_of_the_mean_size": 13.1, "mean_absolute_difference_in_changes_between_members_as_percent_of_their_mean_size": null}}}, {"quantity": "the barrier of the lowest hop found at charge 0 (from one H on metal and a hydroxyl to H₂), in eV", "methods_and_checks": ["Plane-wave PAW DFT, in periodic amorphous cells of about 72 metal atoms that a learned potential quenched and r²SCAN relaxed. r²SCAN found the structures, and the hybrids are single points there. DD-PBE0 has 1/ε∞ of exact exchange, and HISS is a double range-separated hybrid. \"HSE06, relaxed\" is no single point, but has each structure converged again in HSE06. At each charge DFT relaxed starting structures about the site, and for a full shell that stayed there a learned potential proposed more. The lowest form at the site was taken, which needn't be the lowest in the cell. Where hops were searched, it then settled, step by step, into any lower minimum that it reaches with its electrons kept, either over less than 0.2 eV or, if that minimum is no hop away, by a way no higher than its lowest hop. Values are for the settled form unless they say otherwise. Only intact H₂ was searched, and a split pair may lie lower. Its turning is treated as a harmonic vibration, which is crude in a wide void. A hop moves an O or H by over 1.5 Å to another site, or changes what an H is bonded to. It keeps any trapped electrons at every minimum and saddle on its way, and in r²SCAN has a barrier back of at least 0.15 eV. Its barrier is r²SCAN's highest saddle over the start, with no zero-point energy or correction for images. Where it has several, those within 0.1 eV of that one were tested too, and some lower ones, as where its prefactor is large. Its rate adds the waiting time over any of them that lengthens the wait by a quarter or more in some method. An untested one may still be the slowest. A rate is along that one way, and counts no time in any minimum but the start. A hop's end may fall further. A single hop may be undone, so these aren't the activation energies of diffusion. A hop is a site's lowest of its sort in r²SCAN, even where the defect would sooner ionise. A site has no value where none of that sort was converged, and may have none where its search suggests a lower one, so those that have one needn't be typical. Nor has it one in a method in which the hop is shallow, with a filled level at its start or a counted saddle over the conduction edge or within 0.3 eV of it. Against the RPA at the same structures, 36 barriers of defects with H were on average 12% lower in r²SCAN, and 7 to 8% in HSE06 and DD-PBE0, while HISS's scattered by 12%. For 24 of bare vacancies, the root mean square difference was 5% in HSE06 and DD-PBE0, 10% in r²SCAN and 14% in HISS. Converged again in cells eight times as large, in r²SCAN at the lower cutoff, 61 barriers moved by 0.10 eV (root mean square; 12% of their mean), and most where the defect rearranges the film widely. Nine more had saddles whose filled level lay over r²SCAN's conduction edge or within 0.3 eV of it, and at least four of those ionised. Even with their electrons kept at the defect, the nine fell by 25% on average (17% in HSE06 at those structures), and two by over 75%. We found no measured barrier or rate that is known to be this defect's, so these values are unchecked. Models of films' anneals and transistors' drift that were built on like calculations have missed their tests against measurements."], "members": [{"member": "cell 1, site 146", "r²SCAN": 1.43, "HSE06": 1.45, "DD-PBE0": 1.45, "HISS": 1.48, "HSE06, relaxed": 1.45}, {"member": "cell 3, site 105", "r²SCAN": 1.23, "HSE06": 1.32, "DD-PBE0": 1.32, "HISS": 1.39, "HSE06, relaxed": 1.32}], "agreement": {"margin": 0.05, "all methods": {"on_each_member's_sign": {"agree": 2, "disagree": 0}, "on_each_pair's_order": {"agree": 1, "disagree": 0}}, "HSE06 against r²SCAN": {"on_each_member's_sign": {"agree": 2, "disagree": 0}, "on_each_pair's_order": {"agree": 1, "disagree": 0}, "mean_difference": 0.055, "mean_absolute_difference_as_percent_of_the_mean_size": 4.1, "mean_absolute_difference_in_changes_between_members_as_percent_of_their_mean_size": 35.0}, "DD-PBE0 against r²SCAN": {"on_each_member's_sign": {"agree": 2, "disagree": 0}, "on_each_pair's_order": {"agree": 1, "disagree": 0}, "mean_difference": 0.055, "mean_absolute_difference_as_percent_of_the_mean_size": 4.1, "mean_absolute_difference_in_changes_between_members_as_percent_of_their_mean_size": 35.0}, "HISS against r²SCAN": {"on_each_member's_sign": {"agree": 2, "disagree": 0}, "on_each_pair's_order": {"agree": 1, "disagree": 0}, "mean_difference": 0.105, "mean_absolute_difference_as_percent_of_the_mean_size": 7.9, "mean_absolute_difference_in_changes_between_members_as_percent_of_their_mean_size": 55.0}, "HSE06, relaxed against r²SCAN": {"on_each_member's_sign": {"agree": 2, "disagree": 0}, "on_each_pair's_order": {"agree": 1, "disagree": 0}, "mean_difference": 0.055, "mean_absolute_difference_as_percent_of_the_mean_size": 4.1, "mean_absolute_difference_in_changes_between_members_as_percent_of_their_mean_size": 35.0}}}, {"quantity": "the formation energy at charge 0, where H₂ stays whole, in eV", "methods_and_checks": ["Plane-wave PAW DFT, in periodic amorphous cells of about 72 metal atoms that a learned potential quenched and r²SCAN relaxed. r²SCAN found the structures, and the hybrids are single points there. DD-PBE0 has 1/ε∞ of exact exchange, and HISS is a double range-separated hybrid. \"HSE06, relaxed\" is no single point, but has each structure converged again in HSE06. At each charge DFT relaxed starting structures about the site, and for a full shell that stayed there a learned potential proposed more. The lowest form at the site was taken, which needn't be the lowest in the cell. Where hops were searched, it then settled, step by step, into any lower minimum that it reaches with its electrons kept, either over less than 0.2 eV or, if that minimum is no hop away, by a way no higher than its lowest hop. Values are for the settled form unless they say otherwise. Only intact H₂ was searched, and a split pair may lie lower. Its turning is treated as a harmonic vibration, which is crude in a wide void. A formation energy has the Fermi level at the conduction edge, counts O from ½O₂ and H from ½H₂ at rest, and has Kumagai and Oba's correction for a charge's images. A level (q/q′) is the Fermi level at which those charges tie. Levels are counted from the same method's conduction edge in the perfect cell, with its atoms at rest, so a negative one is in the gap and a positive one in the band. A site that has no such form, as one that traps nothing, has no value. From each method's conduction edge, 29 levels lay on average 0.57 eV higher in r²SCAN than in the RPA with G₀W₀'s edge, and 0.40 higher in HSE06 (19 and 14% of G₀W₀'s gap). DD-PBE0's and HISS's differed from the RPA's by 2 and 5% of it (root mean squares), though their gaps are 17% wider. In a larger sample r²SCAN's offset from the RPA was about 60% greater in Ga₂O₃ than in In-rich films, and HSE06's 35% (from seven and eight levels), so both probably understate a fall in levels with Ga. Shallow forms may ionise in a larger cell, and are commonest in films with little Ga. We found no measured energy of H₂ in such a film, so that is unchecked. In crystalline ZnO, r²SCAN's harmonic H–H stretch was 1.4% under the one that measured lines imply."], "members": [{"member": "cell 2, site 143", "r²SCAN": -0.04, "HSE06": 0.06, "DD-PBE0": 0.06, "HISS": 0.01, "HSE06, relaxed": 0.07}, {"member": "cell 4, site 98", "r²SCAN": 0.04, "HSE06": 0.15, "DD-PBE0": 0.14, "HISS": 0.09, "HSE06, relaxed": 0.16}, {"member": "cell 5, site 156", "r²SCAN": 0.19, "HSE06": 0.3, "DD-PBE0": 0.29, "HISS": 0.23, "HSE06, relaxed": 0.3}, {"member": "cell 6, site 87", "r²SCAN": 0.15, "HSE06": 0.25, "DD-PBE0": 0.24, "HISS": 0.16, "HSE06, relaxed": 0.26}, {"member": "cell 7, site 72", "r²SCAN": 0.31, "HSE06": 0.41, "DD-PBE0": 0.4, "HISS": 0.33, "HSE06, relaxed": 0.42}], "agreement": {"margin": 0.05, "all methods": {"on_each_member's_sign": {"agree": 3, "disagree": 0, "too_close_to_tell": 2}, "on_each_pair's_order": {"agree": 9, "disagree": 0, "too_close_to_tell": 1}}, "HSE06 against r²SCAN": {"on_each_member's_sign": {"agree": 3, "disagree": 0, "too_close_to_tell": 2}, "on_each_pair's_order": {"agree": 9, "disagree": 0, "too_close_to_tell": 1}, "mean_difference": 0.104, "mean_absolute_difference_as_percent_of_the_mean_size": 71.2, "mean_absolute_difference_in_changes_between_members_as_percent_of_their_mean_size": 3.5}, "DD-PBE0 against r²SCAN": {"on_each_member's_sign": {"agree": 3, "disagree": 0, "too_close_to_tell": 2}, "on_each_pair's_order": {"agree": 9, "disagree": 0, "too_close_to_tell": 1}, "mean_difference": 0.096, "mean_absolute_difference_as_percent_of_the_mean_size": 65.8, "mean_absolute_difference_in_changes_between_members_as_percent_of_their_mean_size": 3.5}, "HISS against r²SCAN": {"on_each_member's_sign": {"agree": 3, "disagree": 0, "too_close_to_tell": 2}, "on_each_pair's_order": {"agree": 9, "disagree": 0, "too_close_to_tell": 1}, "mean_difference": 0.034, "mean_absolute_difference_as_percent_of_the_mean_size": 23.3, "mean_absolute_difference_in_changes_between_members_as_percent_of_their_mean_size": 12.9}, "HSE06, relaxed against r²SCAN": {"on_each_member's_sign": {"agree": 3, "disagree": 0, "too_close_to_tell": 2}, "on_each_pair's_order": {"agree": 9, "disagree": 0, "too_close_to_tell": 1}, "mean_difference": 0.112, "mean_absolute_difference_as_percent_of_the_mean_size": 76.7, "mean_absolute_difference_in_changes_between_members_as_percent_of_their_mean_size": 2.4}}}, {"quantity": "the barrier of the lowest hop found at charge 0 (from H₂ to one H on metal and a hydroxyl), in eV", "methods_and_checks": ["Plane-wave PAW DFT, in periodic amorphous cells of about 72 metal atoms that a learned potential quenched and r²SCAN relaxed. r²SCAN found the structures, and the hybrids are single points there. DD-PBE0 has 1/ε∞ of exact exchange, and HISS is a double range-separated hybrid. \"HSE06, relaxed\" is no single point, but has each structure converged again in HSE06. At each charge DFT relaxed starting structures about the site, and for a full shell that stayed there a learned potential proposed more. The lowest form at the site was taken, which needn't be the lowest in the cell. Where hops were searched, it then settled, step by step, into any lower minimum that it reaches with its electrons kept, either over less than 0.2 eV or, if that minimum is no hop away, by a way no higher than its lowest hop. Values are for the settled form unless they say otherwise. Only intact H₂ was searched, and a split pair may lie lower. Its turning is treated as a harmonic vibration, which is crude in a wide void. A hop moves an O or H by over 1.5 Å to another site, or changes what an H is bonded to. It keeps any trapped electrons at every minimum and saddle on its way, and in r²SCAN has a barrier back of at least 0.15 eV. Its barrier is r²SCAN's highest saddle over the start, with no zero-point energy or correction for images. Where it has several, those within 0.1 eV of that one were tested too, and some lower ones, as where its prefactor is large. Its rate adds the waiting time over any of them that lengthens the wait by a quarter or more in some method. An untested one may still be the slowest. A rate is along that one way, and counts no time in any minimum but the start. A hop's end may fall further. A single hop may be undone, so these aren't the activation energies of diffusion. A hop is a site's lowest of its sort in r²SCAN, even where the defect would sooner ionise. A site has no value where none of that sort was converged, and may have none where its search suggests a lower one, so those that have one needn't be typical. Nor has it one in a method in which the hop is shallow, with a filled level at its start or a counted saddle over the conduction edge or within 0.3 eV of it. Against the RPA at the same structures, 36 barriers of defects with H were on average 12% lower in r²SCAN, and 7 to 8% in HSE06 and DD-PBE0, while HISS's scattered by 12%. For 24 of bare vacancies, the root mean square difference was 5% in HSE06 and DD-PBE0, 10% in r²SCAN and 14% in HISS. Converged again in cells eight times as large, in r²SCAN at the lower cutoff, 61 barriers moved by 0.10 eV (root mean square; 12% of their mean), and most where the defect rearranges the film widely. Nine more had saddles whose filled level lay over r²SCAN's conduction edge or within 0.3 eV of it, and at least four of those ionised. Even with their electrons kept at the defect, the nine fell by 25% on average (17% in HSE06 at those structures), and two by over 75%. We found no measured barrier or rate that is known to be this defect's, so these values are unchecked. Models of films' anneals and transistors' drift that were built on like calculations have missed their tests against measurements."], "members": [{"member": "cell 2, site 143", "r²SCAN": 0.42, "HSE06": 0.42, "DD-PBE0": 0.42, "HISS": 0.5, "HSE06, relaxed": 0.43}, {"member": "cell 4, site 98", "r²SCAN": 0.6, "HSE06": 0.62, "DD-PBE0": 0.62, "HISS": 0.7, "HSE06, relaxed": 0.62}, {"member": "cell 5, site 156", "r²SCAN": 0.73, "HSE06": 0.78, "DD-PBE0": 0.78, "HISS": 0.91, "HSE06, relaxed": 0.78}, {"member": "cell 6, site 87", "r²SCAN": 1.15, "HSE06": 1.09, "DD-PBE0": 1.08, "HISS": 1.21, "HSE06, relaxed": 1.05}, {"member": "cell 7, site 72", "r²SCAN": 0.59, "HSE06": 0.65, "DD-PBE0": 0.65, "HISS": 0.85, "HSE06, relaxed": 0.64}], "agreement": {"margin": 0.05, "all methods": {"on_each_member's_sign": {"agree": 5, "disagree": 0}, "on_each_pair's_order": {"agree": 9, "disagree": 0, "too_close_to_tell": 1}}, "HSE06 against r²SCAN": {"on_each_member's_sign": {"agree": 5, "disagree": 0}, "on_each_pair's_order": {"agree": 9, "disagree": 0, "too_close_to_tell": 1}, "mean_difference": 0.014, "mean_absolute_difference_as_percent_of_the_mean_size": 5.4, "mean_absolute_difference_in_changes_between_members_as_percent_of_their_mean_size": 18.1}, "DD-PBE0 against r²SCAN": {"on_each_member's_sign": {"agree": 5, "disagree": 0}, "on_each_pair's_order": {"agree": 9, "disagree": 0, "too_close_to_tell": 1}, "mean_difference": 0.012, "mean_absolute_difference_as_percent_of_the_mean_size": 5.7, "mean_absolute_difference_in_changes_between_members_as_percent_of_their_mean_size": 19.4}, "HISS against r²SCAN": {"on_each_member's_sign": {"agree": 5, "disagree": 0}, "on_each_pair's_order": {"agree": 9, "disagree": 0, "too_close_to_tell": 1}, "mean_difference": 0.136, "mean_absolute_difference_as_percent_of_the_mean_size": 19.5, "mean_absolute_difference_in_changes_between_members_as_percent_of_their_mean_size": 31.3}, "HSE06, relaxed against r²SCAN": {"on_each_member's_sign": {"agree": 5, "disagree": 0}, "on_each_pair's_order": {"agree": 9, "disagree": 0, "too_close_to_tell": 1}, "mean_difference": 0.006, "mean_absolute_difference_as_percent_of_the_mean_size": 6.6, "mean_absolute_difference_in_changes_between_members_as_percent_of_their_mean_size": 21.2}}}, {"quantity": "the barrier of the lowest hop found at charge 0 (H₂ moves to another place), in eV", "methods_and_checks": ["Plane-wave PAW DFT, in periodic amorphous cells of about 72 metal atoms that a learned potential quenched and r²SCAN relaxed. r²SCAN found the structures, and the hybrids are single points there. DD-PBE0 has 1/ε∞ of exact exchange, and HISS is a double range-separated hybrid. \"HSE06, relaxed\" is no single point, but has each structure converged again in HSE06. At each charge DFT relaxed starting structures about the site, and for a full shell that stayed there a learned potential proposed more. The lowest form at the site was taken, which needn't be the lowest in the cell. Where hops were searched, it then settled, step by step, into any lower minimum that it reaches with its electrons kept, either over less than 0.2 eV or, if that minimum is no hop away, by a way no higher than its lowest hop. Values are for the settled form unless they say otherwise. Only intact H₂ was searched, and a split pair may lie lower. Its turning is treated as a harmonic vibration, which is crude in a wide void. A hop moves an O or H by over 1.5 Å to another site, or changes what an H is bonded to. It keeps any trapped electrons at every minimum and saddle on its way, and in r²SCAN has a barrier back of at least 0.15 eV. Its barrier is r²SCAN's highest saddle over the start, with no zero-point energy or correction for images. Where it has several, those within 0.1 eV of that one were tested too, and some lower ones, as where its prefactor is large. Its rate adds the waiting time over any of them that lengthens the wait by a quarter or more in some method. An untested one may still be the slowest. A rate is along that one way, and counts no time in any minimum but the start. A hop's end may fall further. A single hop may be undone, so these aren't the activation energies of diffusion. A hop is a site's lowest of its sort in r²SCAN, even where the defect would sooner ionise. A site has no value where none of that sort was converged, and may have none where its search suggests a lower one, so those that have one needn't be typical. Nor has it one in a method in which the hop is shallow, with a filled level at its start or a counted saddle over the conduction edge or within 0.3 eV of it. Against the RPA at the same structures, 36 barriers of defects with H were on average 12% lower in r²SCAN, and 7 to 8% in HSE06 and DD-PBE0, while HISS's scattered by 12%. For 24 of bare vacancies, the root mean square difference was 5% in HSE06 and DD-PBE0, 10% in r²SCAN and 14% in HISS. Converged again in cells eight times as large, in r²SCAN at the lower cutoff, 61 barriers moved by 0.10 eV (root mean square; 12% of their mean), and most where the defect rearranges the film widely. Nine more had saddles whose filled level lay over r²SCAN's conduction edge or within 0.3 eV of it, and at least four of those ionised. Even with their electrons kept at the defect, the nine fell by 25% on average (17% in HSE06 at those structures), and two by over 75%. We found no measured barrier or rate that is known to be this defect's, so these values are unchecked. Models of films' anneals and transistors' drift that were built on like calculations have missed their tests against measurements."], "members": [{"member": "cell 2, site 143", "r²SCAN": 0.49, "HSE06": 0.51, "DD-PBE0": 0.51, "HISS": 0.52, "HSE06, relaxed": 0.5}, {"member": "cell 4, site 98", "r²SCAN": 0.5, "HSE06": 0.48, "DD-PBE0": 0.48, "HISS": 0.49, "HSE06, relaxed": 0.48}, {"member": "cell 5, site 156", "r²SCAN": 0.88, "HSE06": 0.81, "DD-PBE0": 0.81, "HISS": 0.78, "HSE06, relaxed": 0.81}, {"member": "cell 6, site 87", "r²SCAN": 1.65, "HSE06": 1.66, "DD-PBE0": 1.66, "HISS": 1.76, "HSE06, relaxed": 1.64}, {"member": "cell 7, site 72", "r²SCAN": 0.86, "HSE06": 0.84, "DD-PBE0": 0.84, "HISS": 0.87, "HSE06, relaxed": 0.84}], "agreement": {"margin": 0.05, "all methods": {"on_each_member's_sign": {"agree": 5, "disagree": 0}, "on_each_pair's_order": {"agree": 8, "disagree": 0, "too_close_to_tell": 2}}, "HSE06 against r²SCAN": {"on_each_member's_sign": {"agree": 5, "disagree": 0}, "on_each_pair's_order": {"agree": 8, "disagree": 0, "too_close_to_tell": 2}, "mean_difference": -0.016, "mean_absolute_difference_as_percent_of_the_mean_size": 3.2, "mean_absolute_difference_in_changes_between_members_as_percent_of_their_mean_size": 7.8}, "DD-PBE0 against r²SCAN": {"on_each_member's_sign": {"agree": 5, "disagree": 0}, "on_each_pair's_order": {"agree": 8, "disagree": 0, "too_close_to_tell": 2}, "mean_difference": -0.016, "mean_absolute_difference_as_percent_of_the_mean_size": 3.2, "mean_absolute_difference_in_changes_between_members_as_percent_of_their_mean_size": 7.8}, "HISS against r²SCAN": {"on_each_member's_sign": {"agree": 5, "disagree": 0}, "on_each_pair's_order": {"agree": 8, "disagree": 0, "too_close_to_tell": 2}, "mean_difference": 0.008, "mean_absolute_difference_as_percent_of_the_mean_size": 5.9, "mean_absolute_difference_in_changes_between_members_as_percent_of_their_mean_size": 17.0}, "HSE06, relaxed against r²SCAN": {"on_each_member's_sign": {"agree": 5, "disagree": 0}, "on_each_pair's_order": {"agree": 8, "disagree": 0, "too_close_to_tell": 2}, "mean_difference": -0.022, "mean_absolute_difference_as_percent_of_the_mean_size": 3.0, "mean_absolute_difference_in_changes_between_members_as_percent_of_their_mean_size": 6.3}}}]}